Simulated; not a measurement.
{"formula": "Sr2Cu2SbAs", "space_group": "P-6m2", "property": "Bader charges", "method": {"name": "r²SCAN, with Bader's analysis of the density", "program": "our DFT code", "known_error": "In our tests on over 100 crystals, our DFT code's and VASP's mean charges of an element differed by 0.01 e in the median, and by about 0.3 e at most, in perchlorates, where our DFT code's match a calculation with all the electrons."}, "notes": ["Sites are numbered by element in the order of the structure's list, and are given only where an element's atoms differ by 0.05 e or more.", "A Bader charge is not an oxidation state: in a salt it's usually smaller, and in an alloy it also counts how the atoms share the space.", "Our own script averages the atoms' charges, and gives any maximum of the density on a bond between two like atoms of a non-metal or metalloid to those atoms.", "Electrons between the atoms, as in an electride, count as an atom's unless the density has a maximum there.", "The values leave out spin–orbit coupling."], "caution": "The crystal's structure or ground state is in some doubt; see the notes after the results.", "values": {"mean_charges_e": {"Sr": 1.42, "Cu": -0.2, "Sb": -1.11, "As": -1.33}, "charges_of_unlike_sites_e": {"Cu1": -0.12, "Cu2": -0.29}, "mean_basin_volumes_Å3": {"Sr": 19.4, "Cu": 19.4, "Sb": 36.0, "As": 32.0}}, "structure": {"cell": {"a": 4.387, "c": 8.731}, "sites": [["Sr", "2g", 0, 0, 0.2403], ["Cu", "1c", "1/3", "2/3", 0], ["Cu", "1f", "2/3", "1/3", 0.5], ["Sb", "1d", "1/3", "2/3", 0.5], ["As", "1e", "2/3", "1/3", 0]], "relaxed_in": "r²SCAN", "starting_structure": "a calculated one from the Open Quantum Materials Database"}, "ground_state": {"method": "r²SCAN", "program": "our DFT code", "energy_above_hull_meV_per_atom": 21, "magnetic_order": "none"}, "notes_on_the_results": {"notes": ["The remaining notes are on the crystal's structure and ground state.", "The ground state's bands, in r²SCAN, touch or overlap only slightly, and that functional can close a real gap.", "Spin–orbit coupling takes the ground state's density of states at the Fermi level from 0.04 to 0.09 per eV per atom."]}, "run_times": {"this_property": ["Our DFT code, r²SCAN single point with Bader charges (6 atoms, 726 k-points): 23 s on 4 vCPUs (AMD EPYC)."]}}